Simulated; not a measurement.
{"formula": "Nb5O12F", "space_group": "Pmma", "property": "orbital make-up of the electronic states", "method": {"name": "r²SCAN, with Löwdin's projections of the states", "program": "our DFT code", "known_error": "In our tests on 61 crystals, our DFT code and VASP agreed within 0.05 eV on a centre and 1 point on a share nine times in ten, but another choice of orbitals often changes a share by 10 to 60% of itself, and typically moves a centre by 0.1 eV, or by 0.3 for an early metal's d and 0.7 for a metal's p."}, "notes": ["Our DFT code projects the states on free atoms' orbitals, made orthogonal by Löwdin's method, and our own script averages over energy, so counts and shares are approximate.", "A shell's centre is the mean energy of the middle 80% of its filled states, over all its element's atoms, and its marks are the means around their 10% and 90% points. Its count includes its share of the bonds, so a formally empty shell has one too.", "What a shell has below the lowest energy that is counted, as in the 2s bands of N, O and F, is left out, so its count can be short.", "Energies are from the valence-band top, and states are counted down to −12 eV. A shell may have gaps between its marks, so its centre is a mean and needn't be a level. Weight in a distant band can pull a mark far out, and the centre too.", "The shares of the highest filled and the lowest empty state are means over any states that are degenerate with them. Those within 0.3 eV can differ, since a flatter band nearby can outweigh that state.", "The rest of the states lies in shells that aren't named, such as most elements' outer s, or in no orbital, as between the atoms. Most metals' empty p shells aren't projected on, so their neighbours' counts and shares take in part of that weight.", "The remaining notes are on the crystal's structure and ground state.", "The gap in r²SCAN is typically 20 to 30% too narrow, by our tests."], "structure": {"cell": {"a": 17.784, "b": 3.804, "c": 6.438}, "sites": [["Nb", "2e", 0.25, 0, 0.242], ["Nb", "4i", 0.0642, 0, 0.3102], ["Nb", "4i", 0.1433, 0, 0.7847], ["O", "2e", 0.25, 0, 0.8111], ["O", "2f", 0.25, 0.5, 0.1934], ["O", "4i", 0.0483, 0, 0.6191], ["O", "4i", 0.1459, 0, 0.0933], ["O", "4i", 0.1714, 0, 0.4632], ["O", "4j", 0.0583, 0.5, 0.2809], ["O", "4j", 0.1293, 0.5, 0.8003], ["F", "2a", 0, 0, 0]], "relaxed_in": "r²SCAN", "starting_structure": "a calculated one from the Materials Project"}, "values": {"filled_shells": {"Nb 4d": {"electrons_per_atom": 2.4, "centre_eV": -4.18, "lower_mark_eV": -5.8, "upper_mark_eV": -2.1}, "O 2p": {"electrons_per_atom": 4.8, "centre_eV": -2.78, "lower_mark_eV": -5.4, "upper_mark_eV": -0.9}, "F 2p": {"electrons_per_atom": 5.6, "centre_eV": -3.29, "lower_mark_eV": -5.1, "upper_mark_eV": -1.8}}, "shares_within_0.3_eV_of_the_valence_band_top_percent": {"O 2p": 99, "Nb 4d": 1, "the rest": 1}, "shares_within_0.3_eV_of_the_conduction_band_bottom_percent": {"Nb 4d": 94, "O 2p": 5, "the rest": 1}, "shares_of_the_highest_filled_state_percent": {"O 2p": 99, "Nb 4d": 1}, "shares_of_the_lowest_empty_state_percent": {"Nb 4d": 98, "O 2p": 1}}, "ground_state": {"method": "r²SCAN", "program": "our DFT code", "energy_above_hull_meV_per_atom": 24, "magnetic_order": "none"}, "run_times": {"this_property": ["Our DFT code, r²SCAN single point with density of states (36 atoms, 84 k-points, 540-point k-mesh for the density of states): 78 s on 16 vCPUs (AMD EPYC)."]}}